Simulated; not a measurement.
{"formula": "Mg3SeO6", "space_group": "R-3", "property": "band gap under pressure", "method": {"name": "r²SCAN, from cells of slightly less and more volume with the shape and atoms relaxed, at 0 K", "program": "dft", "known_error": "In our tests of r²SCAN on nine mostly stiff crystals without moments, the gap's dE/d ln V was on average 1.0 eV from the measured one and its dE/dP 7 meV per GPa, though a soft crystal's error per GPa can be many times that."}, "notes": ["The remaining notes are on the crystal's structure and ground state.", "The gap in r²SCAN is typically 20 to 30% too narrow, by our tests."], "values": {"gap_slope_with_pressure_meV_per_GPa": 54.8, "gap_slope_with_log_volume_eV": -8.06, "least_direct_gap_slope_with_log_volume_eV": -8.66, "hydrostatic_bulk_modulus_GPa": 147}, "structure": {"cell": {"a": 8.381, "c": 10.038}, "sites": [["Mg", "18f", 0.0419, 0.2658, 0.2085], ["Se", "3a", 0, 0, 0], ["Se", "3b", 0, 0, 0.5], ["O", "18f", 0.0279, 0.1825, 0.8913], ["O", "18f", 0.0297, 0.1934, 0.4023]], "relaxed_in": "r²SCAN", "starting_structure": "a calculated one from the Alexandria database"}, "ground_state": {"method": "r²SCAN", "program": "dft", "energy_above_hull_meV_per_atom": 14, "band_gap_eV": 3.35, "magnetic_order": "none"}, "notes_on_the_results": {"notes": ["With 2% less and more volume (steps of 0.02 in ln V), and the shape and atoms relaxed, the pressure changes by +3.07 and −2.81 GPa, which is a bulk modulus of 147 GPa. Each 1% of volume changes a by 0.32% and c by 0.37%.", "The r²SCAN gap changes by +164 meV when squeezed and by −159 meV when stretched, so dE/d ln V is −8.06 eV and dE/dP is 54.8 meV per GPa.", "The least direct gap changes by +175 meV when squeezed and by −172 meV when stretched, so its dE/d ln V is −8.66 eV and its dE/dP is 59.0 meV per GPa."]}, "run_times": {"this_property": ["r²SCAN relaxation in a fixed cell, 5 runs (20 atoms, 196 k-points): from 10 s (1 step) to 18 s (5 steps) on 16 vCPUs (AMD EPYC), summing to 68 s.", "r²SCAN single point with band energies, 3 runs (20 atoms, 54 k-points, bands at 35 k-points): 15 to 17 s each on 4 vCPUs (AMD EPYC), summing to 48 s.", "Together these used 21 vCPU-minutes."]}}